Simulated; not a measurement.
{"material": "GaN with Ca on 16.7% of the cation sites and Zr on 16.7% of the cation sites, stress-free", "series": ["GaN with 8 X on cation sites and 8 Zr on cation sites, in a cell of 48 formula units, stress-free: the element X changes", "GaN with 8 Ca on cation sites and 8 X on cation sites, in a cell of 48 formula units, stress-free: the element X changes", "GaN with n Ca on cation sites and n Zr on cation sites, in a cell of 48 formula units, stress-free: the number n changes"], "method": "Plane-wave PAW DFT in our DFT code, with static nuclei, in a neutral periodic cell of 48 formula units, Ga32Ca8Zr8N48. Structures were searched with the learned potential PET-MAD, which also proposed the steps, and relaxed on r²SCAN+rVV10's forces at the k-point (¼, ¼, ¼). Values in r²SCAN, PBEsol and LDA are each relaxed again in that functional, on its own lattice, and HSE06's are single points on the r²SCAN+rVV10 structures. Energies, gaps and charges are taken on four k-points that include Γ, after a search for lower electronic states, which also tries spin in the main method, and in the others if the gap is narrow. A gap is between the last filled and the first empty level there, a defect's included. The smooth cutoff is centred at 570 eV, or 510 eV in HSE06. The cell's size and c/a are free, and it keeps its hexagonal or cubic shape. The cations are in one fixed quasi-random arrangement. Coordinations are Hoppe's effective ones, with their weighted bond lengths. The layered structure is the wurtzite's own cell, relaxed with each column's mean buckling held at zero, so it needn't be a minimum. Rock salt and zinc blende have a quasi-random arrangement of their own. Two cells' levels are lined up by the mean electrostatic potential at their N atoms. There is no vibrational, surface or interface energy.", "known_errors": ["The checks against measurements give mean differences, for r²SCAN+rVV10 unless another method is named. Our marks were set beforehand. A value's is in brackets, and changes between compositions or stresses have to be within 50% of their size, with 80% going the right way.", "The lattice constant a, against AlScN and GaScN films: 0.8% off on 13 values (mark 1%); the changes are 31% off; 9 of 9 go the right way. This met our marks.", "The ratio c/a, against AlScN, AlBN, GaScN and ZnMgO films: 0.9% off on 20 values (mark 1.5%); the changes are 33% off; 12 of 12 go the right way. This met our marks.", "The HSE06 gap, against AlScN, AlBN, AlYN and ZnMgO films: 12% off on 13 values (mark 10%); the changes are 39% off; 7 of 8 go the right way. This missed our marks.", "The dopant's share past which rock salt is lower than wurtzite, against where it first appears in films: 33% off on 4 values (mark 25%). This missed our marks. It's 49% against 35 to 40% in AlScN, 37% against 58% in ZnMgO, and 19% against 30% in AlCrN.", "Other dopants weren't checked, nor the effects of vacancies or strain.", "VASP's r²SCAN+rVV10 differs by 1% on 7 energies (of 339 meV per formula unit on average).", "In undoped crystals, on 33 energies (of 350 meV per formula unit on average), the differences from the RPA are 3% for r²SCAN+rVV10, 5% for r²SCAN, 9% for PBEsol, 6% for LDA and 4% for HSE06.", "A doped cell's stress-free phases are searched twice, the second time harder. So a lower form may remain.", "Another quasi-random arrangement of the dopants changed 36 energies between phases by 5% on average, and 27 meV per formula unit at most."], "doubts": ["Some of these results are doubtful; see the notes after them."], "energy_over_the_wurtzite_phase_meV_per_formula_unit": {"layered hexagonal (held flat)": {"r²SCAN+rVV10": 235.5, "r²SCAN": 246.0, "PBEsol": 213.0, "LDA": 213.6, "HSE06": 244.5, "methods_agree_on_the_sign": "yes"}, "rock salt": {"r²SCAN+rVV10": 367.3, "PBEsol": 342.4, "LDA": 342.0, "HSE06": 417.2, "methods_agree_on_the_sign": "yes among these, but there is no value in r²SCAN"}, "zinc blende": {"r²SCAN+rVV10": 49.3, "r²SCAN": 49.3, "PBEsol": 45.1, "LDA": 45.3, "HSE06": 53.5, "methods_agree_on_the_sign": "yes"}}, "lowest_of_these": {"r²SCAN+rVV10": "wurtzite", "r²SCAN": "wurtzite", "PBEsol": "wurtzite", "LDA": "wurtzite", "HSE06": "wurtzite"}, "changes": {"from": "GaN, stress-free", "the layered hexagonal (held flat) phase's energy over the wurtzite phase's, in meV per formula unit": {"r²SCAN+rVV10": -254.7, "r²SCAN": -249.4, "PBEsol": -255.1, "LDA": -273.4, "HSE06": -245.2, "methods_agree_on_the_sign": "yes"}, "the rock salt phase's energy over the wurtzite phase's, in meV per formula unit": {"r²SCAN+rVV10": -524.0, "PBEsol": -518.1, "LDA": -538.6, "HSE06": -537.9, "methods_agree_on_the_sign": "yes among these, but there is no value in r²SCAN"}, "the zinc blende phase's energy over the wurtzite phase's, in meV per formula unit": {"r²SCAN+rVV10": 35.6, "r²SCAN": 35.3, "PBEsol": 33.5, "LDA": 34.5, "HSE06": 34.6, "methods_agree_on_the_sign": "yes"}, "the wurtzite phase's gap, in eV": {"r²SCAN+rVV10": -0.67, "r²SCAN": -0.65, "PBEsol": -0.57, "LDA": -0.67, "HSE06": -0.77, "methods_agree_on_the_sign": "yes"}, "the wurtzite phase's last filled and first empty levels, in eV": {"HSE06": [0.22, -0.56]}}, "phases": {"wurtzite": {"search": "PET-MAD relaxed 51 starts, of which 51 kept this phase, and r²SCAN+rVV10 refined 2.", "r²SCAN+rVV10": {"a_A": 3.356, "c_A": 5.291, "c_over_a": 1.577, "mean_u": 0.3861, "least_and_most_buckling_of_a_column_A": [0.31, 0.75], "volume_per_cation_site_A3": 25.8, "by_element": {"Ga": {"coordination": 3.9, "bond_A": 1.963, "bader_charge_e": 1.63}, "Ca": {"coordination": 4.0, "bond_A": 2.289, "bader_charge_e": 1.45}, "Zr": {"coordination": 4.0, "bond_A": 2.069, "bader_charge_e": 2.27}, "N": {"coordination": 3.6, "bond_A": 1.998, "bader_charge_e": -1.71}}}, "r²SCAN": {"a_A": 3.363, "c_A": 5.307}, "PBEsol": {"a_A": 3.356, "c_A": 5.292}, "LDA": {"a_A": 3.325, "c_A": 5.24}, "gap_eV": {"r²SCAN+rVV10": 1.7, "r²SCAN": 1.71, "PBEsol": 1.32, "LDA": 1.46, "HSE06": 2.49}}, "layered hexagonal (held flat)": {"r²SCAN+rVV10": {"a_A": 3.5, "c_A": 4.691, "c_over_a": 1.34, "mean_u": 0.5, "least_and_most_buckling_of_a_column_A": [0.0, 0.0], "volume_per_cation_site_A3": 24.87, "by_element": {"Ga": {"coordination": 3.7, "bond_A": 1.989, "bader_charge_e": 1.64}, "Ca": {"coordination": 4.8, "bond_A": 2.294, "bader_charge_e": 1.43}, "Zr": {"coordination": 4.5, "bond_A": 2.117, "bader_charge_e": 2.31}, "N": {"coordination": 3.7, "bond_A": 2.038, "bader_charge_e": -1.72}}}, "r²SCAN": {"a_A": 3.502, "c_A": 4.724}, "PBEsol": {"a_A": 3.504, "c_A": 4.672}, "LDA": {"a_A": 3.474, "c_A": 4.622}, "gap_eV": {"r²SCAN+rVV10": 1.54, "r²SCAN": 1.57, "PBEsol": 1.19, "LDA": 1.14, "HSE06": 2.25}, "last_filled_and_first_empty_levels'_shifts_from_the_wurtzite_phase_eV": {"HSE06": [0.19, -0.05]}}, "rock salt": {"search": "PET-MAD relaxed 59 starts, of which 49 kept this phase, and r²SCAN+rVV10 refined 3.", "r²SCAN+rVV10": {"a_A": 4.505, "volume_per_cation_site_A3": 22.86, "by_element": {"Ga": {"coordination": 4.2, "bond_A": 2.033, "bader_charge_e": 1.63}, "Zr": {"coordination": 5.4, "bond_A": 2.194, "bader_charge_e": 2.37}, "Ca": {"coordination": 5.6, "bond_A": 2.404, "bader_charge_e": 1.46}, "N": {"coordination": 4.1, "bond_A": 2.082, "bader_charge_e": -1.72}}}, "PBEsol": {"a_A": 4.505}, "LDA": {"a_A": 4.45}, "gap_eV": {"r²SCAN+rVV10": 1.99, "PBEsol": 1.52, "LDA": 1.74, "HSE06": 2.75}, "last_filled_and_first_empty_levels'_shifts_from_the_wurtzite_phase_eV": {"HSE06": [-0.28, -0.01]}}, "zinc blende": {"search": "PET-MAD relaxed 51 starts, of which 51 kept this phase, and r²SCAN+rVV10 refined 2.", "r²SCAN+rVV10": {"a_A": 4.692, "volume_per_cation_site_A3": 25.82, "by_element": {"Ga": {"coordination": 3.9, "bond_A": 1.965, "bader_charge_e": 1.61}, "Zr": {"coordination": 4.0, "bond_A": 2.069, "bader_charge_e": 2.25}, "Ca": {"coordination": 4.0, "bond_A": 2.286, "bader_charge_e": 1.45}, "N": {"coordination": 3.6, "bond_A": 2.0, "bader_charge_e": -1.69}}}, "r²SCAN": {"a_A": 4.703}, "PBEsol": {"a_A": 4.692}, "LDA": {"a_A": 4.648}, "gap_eV": {"r²SCAN+rVV10": 1.85, "r²SCAN": 1.84, "PBEsol": 1.45, "LDA": 1.61, "HSE06": 2.66}, "last_filled_and_first_empty_levels'_shifts_from_the_wurtzite_phase_eV": {"HSE06": [-0.24, -0.06]}}}, "r²SCAN+rVV10_structure_of_the_wurtzite_phase": {"cell_A": [[10.067, 0.0, 0.0], [0.0, 11.624, 0.0], [0.0, 0.0, 10.582]], "fractional_positions": {"Ga": "0.9980 0.0102 0.9963; 0.1686 0.2417 0.0010; 0.0022 0.1567 0.2491; 0.9941 0.0075 0.5039; 0.1552 0.2579 0.5031; 0.9968 0.1715 0.7488; 0.1619 0.4152 0.7456; 0.9866 0.6710 0.2623; 0.1588 0.9286 0.2577; 0.9923 0.4969 0.5145; 0.9898 0.6689 0.7418; 0.1606 0.9194 0.7485; 0.3300 0.1658 0.2617; 0.5082 0.4062 0.2617; 0.5108 0.2489 0.5016; 0.3344 0.4973 0.0161; 0.5034 0.7410 0.9966; 0.5135 0.9234 0.2616; 0.5185 0.7530 0.5042; 0.5067 0.9039 0.7459; 0.8350 0.2445 0.9926; 0.6714 0.1574 0.2590; 0.6749 0.9973 0.5060; 0.8346 0.2443 0.5043; 0.6723 0.1656 0.7411; 0.8312 0.4114 0.7454; 0.6581 0.4948 0.9970; 0.8351 0.9228 0.2599; 0.6790 0.4997 0.5066; 0.8299 0.7563 0.5103; 0.6730 0.6646 0.7461; 0.8420 0.9269 0.7479", "Ca": "0.1633 0.4049 0.2384; 0.3383 0.9951 0.0024; 0.3411 0.0023 0.4842; 0.3288 0.1588 0.7328; 0.5065 0.4182 0.7459; 0.3354 0.6810 0.7630; 0.6671 0.0039 0.9882; 0.8170 0.7602 0.9823", "Zr": "0.9943 0.4969 0.9832; 0.1471 0.7578 0.0101; 0.1567 0.7538 0.4962; 0.5020 0.2541 0.0068; 0.3393 0.6732 0.2350; 0.3307 0.4947 0.4925; 0.8322 0.4076 0.2496; 0.6731 0.6670 0.2513", "N": "0.9964 0.9982 0.1880; 0.1653 0.2186 0.1827; 0.9969 0.1683 0.4363; 0.1480 0.4225 0.4510; 0.0039 0.0104 0.6866; 0.1398 0.2626 0.6848; 0.0023 0.1744 0.9370; 0.1746 0.4134 0.9540; 0.9778 0.5170 0.1799; 0.1505 0.7552 0.2120; 0.9832 0.6585 0.4476; 0.1375 0.9170 0.4368; 0.9953 0.5008 0.7041; 0.1386 0.7585 0.6860; 0.0043 0.6611 0.9261; 0.1469 0.9156 0.9359; 0.3379 0.9963 0.2309; 0.5056 0.2439 0.2085; 0.3293 0.2036 0.4421; 0.5207 0.4165 0.4465; 0.3340 0.9633 0.6980; 0.5216 0.2385 0.6769; 0.3346 0.1835 0.9475; 0.4912 0.4238 0.9644; 0.3575 0.4998 0.2098; 0.5121 0.7614 0.1889; 0.3427 0.6746 0.4381; 0.5332 0.9036 0.4391; 0.3100 0.4980 0.6789; 0.5272 0.7473 0.6795; 0.3235 0.6649 0.9972; 0.5058 0.8845 0.9257; 0.6728 0.0007 0.2063; 0.8363 0.2383 0.1839; 0.6743 0.1636 0.4420; 0.8369 0.4117 0.4457; 0.6729 0.9994 0.6922; 0.8355 0.2501 0.6882; 0.6718 0.1903 0.9249; 0.8195 0.4106 0.9388; 0.6636 0.4916 0.1895; 0.8366 0.7594 0.2061; 0.6771 0.6623 0.4446; 0.8382 0.9180 0.4479; 0.6960 0.5104 0.6833; 0.8331 0.7564 0.6967; 0.6423 0.6447 0.9317; 0.8557 0.9359 0.9238"}}, "notes_on_the_results": {"doubts": ["In r²SCAN, the rock salt phase distorted past our own limit of 0.40 Å rms. It ended 0.44 Å rms from that lattice's sites.", "In the r²SCAN+rVV10 relaxation's own k-point and electronic state, the zinc blende phase lies at 46.9 meV per formula unit, and not 49.3."]}, "run_times": ["one phase's search with PET-MAD, and its r²SCAN+rVV10 relaxations in our DFT code, 6 runs (96 atoms): 108 to 844 s each on 8 vCPUs (AMD EPYC).", "one route's r²SCAN+rVV10 relaxations and elastic bands in our DFT code, with starts and steps from PET-MAD (96 atoms): 918 s on 8 vCPUs (AMD EPYC).", "r²SCAN+rVV10 single points in our DFT code, with a search for lower electronic states and Bader charges (96 atoms): 831 s on 16 vCPUs (AMD EPYC).", "the phases, bands and saddle relaxed again in r²SCAN, in our DFT code, with steps from PET-MAD (96 atoms): 747 s on 8 vCPUs (AMD EPYC).", "r²SCAN single points in our DFT code, with a search for lower electronic states (96 atoms): 279 s on 16 vCPUs (AMD EPYC).", "the phases, bands and saddle relaxed again in PBEsol, in our DFT code, with steps from PET-MAD (96 atoms): 650 s on 8 vCPUs (AMD EPYC).", "PBEsol single points in our DFT code, with a search for lower electronic states (96 atoms): 142 s on 16 vCPUs (Intel Xeon).", "the phases, bands and saddle relaxed again in LDA, in our DFT code, with steps from PET-MAD (96 atoms): 814 s on 8 vCPUs (AMD EPYC).", "LDA single points in our DFT code, with a search for lower electronic states (96 atoms): 70 s on 16 vCPUs (AMD EPYC).", "HSE06 single points in our DFT code, with a search for lower electronic states (96 atoms): 49 s on one H200."]}